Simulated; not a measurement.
{"formula": "TiSn7O16", "space_group": "Immm", "property": "lattice thermal conductivity", "of": {"temperature_K": 600}, "method": {"name": "the phonons' Boltzmann equation with three-phonon, four-phonon and isotope scattering, and wave-like tunnelling between branches, on forces from r²SCAN", "program": "The DFT code, phono3py 4.13 and FourPhonon 1.3, with our own scripts for the force constants", "known_error": "In our test of r²SCAN near 300 K on 44 crystals that are bonded in three dimensions, it lay typically 13% above single crystals' measured values and 50% above polycrystals', and one in ten was off by a factor of 2."}, "notes": ["The conductivity is the ordered model's. Scattering by disorder is left out, so the disordered alloy's may be several times lower, above all where it mixes unlike masses.", "The conductivity is a mean over directions, for the perfect lattice as it is at 0 K, whether or not that survives to this temperature.", "The force constants were fitted to the forces in 58 randomly displaced supercells, with Born charges found by perturbation theory with r²SCAN.", "The strongest bonds set the cubic forces' share, which says little of a loosely held atom.", "The carriers' medians are weighted by the heat that each mode carries, and that of the free path needn't be the product of the other two. These medians follow whichever modes still carry the heat, so more scattering can raise them.", "Branches are counted from the lowest at each wavevector.", "The phonons' mesh has 294 wavevectors, and a listed mode's share of the heat is that of all its equivalent wavevectors together. The modes nearest Γ also stand for the longer waves that the mesh misses, so their shares, and those of the lowest frequencies, depend on the mesh.", "Tunnelling between branches is in the conductivity, and is left out of the shares of the heat and of the medians. Tunnelling isn't calculated again for any figure in grains, with one isotope or without four-phonon scattering.", "The grains' walls are taken to scatter every phonon.", "This cell is nearly made up of copies of a smaller one, whose branches it folds together, so tunnelling's share isn't settled. In our test, on structures that a learned potential relaxed and with its forces, practically pure MgO, Si and AlN in cells of 16 to 64 atoms got 11 to 25% less conductivity than in their own cells, and up to 22% of it counted as tunnelling, against under 1%.", "Wavevectors q are in the reciprocal axes of the conventional cell.", "The values leave out spin–orbit coupling.", "The remaining notes are on the crystal's structure and ground state.", "The gap in r²SCAN is typically 20 to 30% too narrow, by our tests."], "structure": {"cell": {"a": 6.7, "b": 6.708, "c": 12.692}, "sites": [["Ti", "2a", 0, 0, 0], ["Sn", "2c", 0.5, 0.5, 0], ["Sn", "4i", 0, 0, 0.2474], ["Sn", "4j", 0.5, 0, 0.1236], ["Sn", "4j", 0.5, 0, 0.3757], ["O", "4e", 0.2988, 0, 0], ["O", "4f", 0.1955, 0.5, 0], ["O", "8l", 0, 0.1904, 0.1189], ["O", "8l", 0, 0.1944, 0.374], ["O", "8m", 0.3058, 0, 0.2499]], "relaxed_in": "r²SCAN", "starting_structure": "an ordered model of a disordered alloy, made by putting other elements into a structure from the Materials Project or the Crystallography Open Database and relaxing it with the learned potential PET-OMat"}, "values": {"conductivity_W_per_m_K": 11, "conductivity_by_axis_W_per_m_K": {"a": 11, "b": 9.8, "c": 12}, "isotopically_pure_conductivity_W_per_m_K": 11, "conductivity_in_100_nm_grains_W_per_m_K": 7.5, "lattice_thermal_diffusivity_mm2_per_s": 3.4, "isochoric_heat_capacity_MJ_per_m3_K": 3.2, "heat_carriers": {"median_free_path_nm": 30, "median_speed_km_per_s": 3.6, "median_lifetime_ps": 8.1, "percent_of_heat_capacity_that_carries_half_the_heat": 1.1}, "frequency_below_which_heat_is_carried_cm-1": {"50%": 85, "90%": 197}, "percent_of_heat_by_frequency_cm-1": {"0 to 50": 19, "50 to 100": 42, "100 to 150": 19, "150 to 200": 10, "200 to 250": 4, "250 to 300": 2, "over 300": 4}, "percent_of_heat_by_branch": {"1": 27, "2": 21, "3": 18, "4": 3, "5": 3, "6": 2, "7 to 72": 27}, "modes_that_carry_the_most_heat": [{"branch": 3, "at": "q = (0, 0, 1/3)", "equivalent_wavevectors": 2, "frequency_cm-1": 71, "speed_km_per_s": 7.9, "lifetime_ps": 25, "percent_of_heat": 3.4}, {"branch": 2, "at": "q = (1/7, 0, 0)", "equivalent_wavevectors": 2, "frequency_cm-1": 28, "speed_km_per_s": 3.9, "lifetime_ps": 92, "percent_of_heat": 2.3}, {"branch": 3, "at": "q = (1/7, 1/7, 1/3)", "equivalent_wavevectors": 8, "frequency_cm-1": 95, "speed_km_per_s": 6.6, "lifetime_ps": 8.8, "percent_of_heat": 2.2}, {"branch": 1, "at": "q = (1/7, 1/7, 1/3)", "equivalent_wavevectors": 8, "frequency_cm-1": 49, "speed_km_per_s": 3.6, "lifetime_ps": 27, "percent_of_heat": 2.0}, {"branch": 2, "at": "q = (0, 0, 1/3)", "equivalent_wavevectors": 2, "frequency_cm-1": 34, "speed_km_per_s": 3.8, "lifetime_ps": 60, "percent_of_heat": 1.9}, {"branch": 1, "at": "q = (1/7, 0, 0)", "equivalent_wavevectors": 2, "frequency_cm-1": 18, "speed_km_per_s": 2.5, "lifetime_ps": 180, "percent_of_heat": 1.9}, {"branch": 3, "at": "q = (0, 1/7, 1/3)", "equivalent_wavevectors": 4, "frequency_cm-1": 85, "speed_km_per_s": 7.3, "lifetime_ps": 10, "percent_of_heat": 1.9}, {"branch": 1, "at": "q = (1/7, 1/7, 0)", "equivalent_wavevectors": 4, "frequency_cm-1": 39, "speed_km_per_s": 3.8, "lifetime_ps": 44, "percent_of_heat": 1.8}], "heat_capacity_weighted_anharmonic_linewidth_percent_of_frequency": 2.4, "cubic_forces_at_classical_thermal_displacements_percent_of_harmonic": 19, "four_phonon_percent_of_heat_carrying_phonons_scattering": 8, "tunnelling_percent_of_conductivity": null}, "ground_state": {"method": "r²SCAN", "program": "dft", "energy_above_hull_meV_per_atom": 15, "magnetic_order": "none"}, "notes_on_the_results": {"notes": ["The conductivity would be 8% higher without four-phonon scattering, and 1% higher in the relaxation-time approximation.", "Our own correction for the longest sound waves, which phono3py's mesh samples poorly, gives 12% of the conductivity.", "A separate calculation of its harmonic spectrum, by frozen waves, found no imaginary mode at its own wavevectors."]}, "run_times": {"this_property": ["Drawing of randomly displaced supercells: 3 s on 4 vCPUs (AMD EPYC).", "r²SCAN single point, 38 runs: from 9 s (120 atoms, 2 k-points) to 35 s (120 atoms, 9 k-points) on 16 vCPUs (AMD EPYC), summing to 9.6 min.", "r²SCAN single point, 24 runs: from 13 s (72 atoms, 2 k-points) to 27 s (96 atoms, 2 k-points) on 4 vCPUs (AMD EPYC), summing to 8.9 min.", "r²SCAN DFPT permittivity and Born charges with their ground state (24 atoms, 72 k-points, further k-points of its own for the field's response): 33 s on 16 vCPUs (AMD EPYC).", "phono3py and FourPhonon, phonon Boltzmann transport with three-phonon scattering and randomly sampled four-phonon processes, after a fit of force constants to given forces (24 atoms, 294 three-phonon q-points): 5.1 min on 16 vCPUs (Intel Xeon).", "Together these used 4.7 vCPU-hours."]}}